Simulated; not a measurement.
{"formula": "Be3Al2Si6O18", "space_group": "P6/mcc", "property": "relaxed structure and ground state", "method": {"name": "r²SCAN", "program": "dft", "in_general": "The crystal is relaxed with density functional theory in a plane-wave PAW code, using r²SCAN, a meta-GGA functional, with spin. DFT starts from a learned potential's guess (PET-MAD or PET-OMat) where that lies near the starting structure, and from the starting structure too where the guess goes far. A few collinear magnetic orders are tried wherever a moment survives, and the relaxation keeps the starting symmetry unless such an order lowers it. All this is at 0 K, for perfectly ordered crystals, without zero-point energy, spin–orbit coupling, a Hubbard U or long-range dispersion forces."}, "values": {"volume_Å3_per_atom": 11.68, "density_g_per_cm3": 2.63, "formation_energy_eV_per_atom": -3.075, "cohesive_energy_eV_per_atom": 6.44, "band_gap_eV": 6.14, "least_direct_gap_eV": 6.22, "magnetic_order": "none"}, "structure": {"cell": {"a": 9.215, "c": 9.212}, "sites": [["Be", "6f", 0.5, 0, 0.25], ["Al", "4c", "1/3", "2/3", 0.25], ["Si", "12l", 0.1157, 0.3881, 0], ["O", "12l", 0.0738, 0.7633, 0], ["O", "24m", 0.1453, 0.4991, 0.1454]], "relaxed_in": "r²SCAN", "starting_structure": "a measured one from the Crystallography Open Database", "before_relaxation": {"space_group": "P6/mcc", "cell": {"a": 9.208, "c": 9.188}, "sites": [["Be", "6f", 0.5, 0, 0.25], ["Al", "4c", "1/3", "2/3", 0.25], ["Si", "12l", 0.1159, 0.3876, 0], ["O", "12l", 0.0734, 0.7631, 0], ["O", "24m", 0.1456, 0.4985, 0.1453]]}}, "measured": ["Measured at an unlisted temperature: a = 9.208 Å and c = 9.188 Å (Hazen et al., American Mineralogist 71, 977, 1986; COD 9001018). The relaxed volume is 0.4% larger. In the measured cell, the relaxed fractional coordinates put every atom within 0.01 Å of its measured place."], "notes_on_the_results": {"notes": ["Relaxed Be₃Al₂Si₆O₁₈: space group P6/mcc, 58 atoms in the primitive cell, 11.68 Å³ per atom, 2.63 g/cm³", "Neighbours: Be has 4 O at 1.65 Å [BeO₄, with angles of 91, 109 and 132°]. Al has 6 O at 1.91 Å [AlO₆ octahedron, angles 76 to 97°]. Si has 4 O (2 at 1.60 and 2 at 1.62 Å) [SiO₄ tetrahedron]. O1 has 2 Si at 1.60 Å (168° apart). O2 has 1 Si at 1.62 Å, 1 Be at 1.65 Å and 1 Al at 1.91 Å. The shortest Be–Al distance is 2.66 Å, Be–Si 2.93 Å, Si–Si 3.18 Å and Al–Si 3.28 Å.", "Formation energy: −3.075 eV per atom, from hcp Be (space group P6_3/mmc), fcc Al (space group Fm-3m), Si (space group Fd-3m) and O₂ molecules.", "Magnetism: no moments survive from a start with parallel spins.", "Band gap (r²SCAN): 6.14 eV, indirect, from K to Γ. The least direct gap is 6.22 eV, at Γ."]}, "run_times": {"this_calculation": ["The learned potential PET-MAD, first guess at the structure, which DFT may not use (58 atoms): 14 s on 4 vCPUs (Intel Xeon).", "r²SCAN single point, 2 runs (58 atoms): 8 s (4×4×4 k-mesh) and 22 s (3×3×3 k-mesh, spin-polarised) on 16 vCPUs (AMD EPYC).", "r²SCAN relaxation (58 atoms, 3×3×3 k-mesh, 4 steps): 19 s on 16 vCPUs (AMD EPYC).", "r²SCAN single point with band energies, 2 runs (58 atoms, 3×3×3 k-mesh): 10 s (bands at 12 k-points) and 29 s (bands at 40 k-points) on 16 vCPUs (AMD EPYC).", "r²SCAN single point with band energies (58 atoms, 3×3×3 k-mesh, bands at 14 k-points): 32 s on 4 vCPUs (AMD EPYC).", "Together these used 27 vCPU-minutes."]}}